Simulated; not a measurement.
{"material": "CoAl(110) on AlF₃(01−12) (rhombohedral trifluoride structure)", "family": "metal films on oxides and halides", "design": {"metal": "CoAl(110)", "substrate": "AlF3(01-12)"}, "interface": "CoAl(110) on AlF₃(01−12) (rhombohedral trifluoride structure)", "metal_structure": "caesium chloride", "model": "A clean film on a clean face, at 0 K. It is strained to a common cell with at least six of its atoms to a layer, and never to a smaller one or a multiple of that, even where the two lattices match, so it usually meets the face at many different sites. The work of adhesion is the work to part them, or twice the metal's surface energy if that is less. The contact angle follows from it by the Young–Dupré equation.", "method": "r²SCAN+rVV10 with PAW at 450 eV, in the DFT code. The learned potential PET-MAD searched for the face's reconstruction and the film's placing, and DFT relaxed the lowest that it found, with the ceramic's lower half held and the film's outer layers rigid. There is no dipole correction. Each material's crystal and surface energy, and an insulator's band edges, were calculated once beforehand, and aren't among this design's timed runs.", "check_against_measurements": {"summary": "The work of adhesion was compared with published wetting, mostly read at second hand (Harding 1970, Ogino 1973, Li 1992, Gladkikh 2015, and others). Nearly all is of liquid drops, whose works were divided by 0.78, the median ratio of the liquids' measured tensions to the calculated surface energies. On 46 pairs, changes were 0.73 J/m² off, against 0.84 for predicting none, but changes of substrate alone were no better than predicting none, and Fe, Co and Ni on silica came out about 1 J/m² too low. So the least change is supported only for a change of metal. A single contact angle, fitted to all pairs, does better, at 0.60. Pairs that reacted in the laboratory were left out, though some are allowed here, such as Ti on MgO. The angle was not scored, and the height and the barrier are unchecked. Three pairs that were found later, on Y₂O₃ and BaTiO₃, were missed by 0.4 to 0.6 J/m², and leave those figures nearly as they are. Only 16 of the listed crystals were compared, so the rest are unchecked, as are films of Sb, Bi and compounds.", "properties": {"work of adhesion": {"bar": "missed, with an error in a change of 0.73 J/m² where at most 0.45 was allowed, and 73% of signs right where 80% were needed", "least_change_taken_as_resolved": "0.8 J/m²"}}, "failed": {"a work of adhesion's change between two substrates": "an error in a change of 0.68 J/m², against a bar of 0.45 and 0.60 for predicting no change"}}, "known_limit": "The work to part is the strained film's, while the metal's surface energy is the unstrained one. The contact angle, the cap on the work of adhesion and any interface energy therefore mix the two, and may be biased where the strain changes the film's area by over 5%, as it does in this cell. The size of that bias wasn't calculated.", "warnings": ["This face is polar, so half of its outermost plane was moved to the slab's other side. A real one may be compensated otherwise.", "The film is perfectly ordered, and none of its elements is let gather at a face. Its contact angle is only formal."], "work_of_adhesion_J_per_m2": 0.46, "work_to_part_J_per_m2": 0.46, "work_to_part_before_sides_relax_J_per_m2": 0.62, "work_to_part_by_PET_MAD_J_per_m2": 0.35, "given_back_as_sides_relax_J_per_m2": {"film": 0.03, "ceramic": 0.13}, "contact_angle_degrees": 146, "metal_surface_energy_J_per_m2": 2.67, "ceramic_surface_energy_mean_of_both_faces_J_per_m2": 1.2, "first_layer_above_highest_ceramic_atom_angstrom": 1.97, "first_layer_to_nearest_ceramic_atom": {"Al–F": {"least_angstrom": 1.97, "mean_angstrom": 2.84, "film_atoms": 6, "film_atoms_near_the_least": 2, "near_means_within_angstrom": 0.35}, "Al–Al": {"least_angstrom": 3.59, "mean_angstrom": 3.91, "film_atoms": 6, "film_atoms_near_the_least": 3, "near_means_within_angstrom": 0.35}, "Co–F": {"least_angstrom": 2.04, "mean_angstrom": 2.95, "film_atoms": 6, "film_atoms_near_the_least": 1, "near_means_within_angstrom": 0.35}, "Co–Al": {"least_angstrom": 3.67, "mean_angstrom": 4.01, "film_atoms": 6, "film_atoms_near_the_least": 3, "near_means_within_angstrom": 0.35}}, "in_the_top_angstrom_of_a_cell_of_the_bare_face": "1 F", "area_angstrom2": 72.1, "film_principal_strains": [0.0435, 0.0249], "angle_as_laid_between_film_shortest_in_plane_bond_and_face_shortest_repeat_degrees": 19.2, "k_mesh": [5, 2, 1], "electron_barrier_with_HSE06_edges_eV": 2.25, "ceramic_HSE06_gap_on_its_mesh_eV": 10.71, "barrier_range_over_the_middle_atoms_eV": 1.23, "barrier_definition": "The bulk's HSE06 conduction edge, lined up on the electrostatic potential at the slab's middle atoms, less the slab's r²SCAN+rVV10 Fermi level. The range is the span of those atoms' line-ups. That span is between single sites of a thin, relaxed slab, and isn't the mean's error. In 173 test designs the innermost atoms alone moved the mean by at most about 0.25 eV.", "bulk_HSE06_and_r2SCAN_edges_seconds_on_16_CPUs": 45, "crystals": ["AlF₃ is indexed in R-3c, with a = 4.802 Å, c = 12.491 Å, as DFT relaxed it. It started from the Crystallography Open Database's entry 1000467, which PET-MAD relaxed first.", "CoAl is indexed in Pm-3m, with a = 2.818 Å, as DFT relaxed it. It started from the Materials Project's entry mp-284, which PET-MAD relaxed first."], "structure_relaxed_by_PET_MAD": {"cell_angstrom": [[0.0, 5.002, 0.0], [-14.405, 0.0, 0.0], [0.0, 0.0, 29.374]], "elements": ["F", "F", "F", "F", "F", "F", "F", "F", "F", "Al", "Al", "Al", "Al", "Al", "Al", "F", "F", "F", "F", "F", "F", "F", "F", "F", "F", "F", "F", "F", "F", "F", "F", "F", "F", "Al", "Al", "Al", "Al", "Al", "Al", "F", "F", "F", "F", "F", "F", "F", "F", "F", "F", "F", "F", "F", "F", "F", "F", "F", "F", "Al", "Al", "Al", "Al", "Al", "Al", "F", "F", "F", "F", "F", "F", "F", "F", "F", "Al", "Al", "Al", "Al", "Al", "Al", "Co", "Co", "Co", "Co", "Co", "Co", "Al", "Al", "Al", "Al", "Al", "Al", "Co", "Co", "Co", "Co", "Co", "Co", "Al", "Al", "Al", "Al", "Al", "Al", "Co", "Co", "Co", "Co", "Co", "Co", "Al", "Al", "Al", "Al", "Al", "Al", "Co", "Co", "Co", "Co", "Co", "Co"], "positions_angstrom": [[-6.719, 2.199, 5.5], [-1.917, 2.199, 5.5], [-11.52, 2.199, 5.5], [-8.314, 0.629, 6.813], [-3.512, 0.629, 6.813], [-13.115, 0.629, 6.813], [-8.71, 3.173, 6.856], [-3.908, 3.173, 6.856], [-13.511, 3.173, 6.856], [-9.601, 4.584, 7.382], [-4.8, 4.584, 7.382], [-14.403, 4.584, 7.382], [-7.235, 2.1, 7.082], [-2.433, 2.1, 7.082], [-12.036, 2.1, 7.082], [-6.246, 3.596, 7.564], [-1.445, 3.596, 7.564], [-11.048, 3.596, 7.564], [-5.834, 0.99, 7.54], [-1.032, 0.99, 7.54], [-10.636, 0.99, 7.54], [-7.662, 2.004, 8.924], [-2.861, 2.004, 8.924], [-12.464, 2.004, 8.924], [-9.056, 4.514, 9.027], [-4.255, 4.514, 9.027], [-13.858, 4.514, 9.027], [-5.759, 2.928, 10.357], [-0.957, 2.928, 10.357], [-10.56, 2.928, 10.357], [-6.245, 0.427, 10.357], [-1.443, 0.427, 10.357], [-11.046, 0.427, 10.357], [-7.202, 1.911, 10.707], [-2.401, 1.911, 10.707], [-12.004, 1.911, 10.707], [-9.603, 4.412, 10.707], [-4.802, 4.412, 10.707], [0.0, 4.412, 10.707], [-8.164, 3.379, 11.11], [-3.362, 3.379, 11.121], [-12.965, 3.381, 11.117], [-8.633, 0.888, 11.116], [-3.837, 0.889, 11.117], [-13.441, 0.891, 11.107], [-5.29, 4.285, 12.509], [-0.459, 4.338, 12.516], [-10.067, 4.312, 12.515], [-6.66, 1.818, 12.434], [-1.852, 1.804, 12.419], [-11.486, 1.773, 12.434], [-8.19, 0.29, 13.995], [-3.397, 0.255, 13.865], [-13.028, 0.284, 14.107], [-8.65, 2.709, 13.925], [-3.881, 2.68, 14.004], [-13.467, 2.702, 13.891], [-9.644, 4.215, 14.29], [-4.849, 4.225, 14.267], [-0.068, 4.19, 14.284], [-7.185, 1.738, 14.09], [-2.4, 1.699, 14.054], [-11.994, 1.726, 14.094], [-6.301, 3.179, 14.641], [-1.538, 3.151, 14.544], [-11.127, 3.176, 14.582], [-5.84, 0.715, 14.597], [-1.088, 0.668, 14.648], [-10.651, 0.706, 14.62], [-9.186, 4.077, 15.931], [-4.335, 4.279, 15.94], [-14.074, 3.922, 15.964], [-6.889, 3.204, 17.958], [-18.91, 4.88, 17.793], [-9.283, 1.587, 17.94], [-14.061, 3.28, 17.797], [-11.685, 4.956, 17.963], [-16.493, 1.58, 17.944], [-9.291, 4.09, 17.95], [-6.899, 5.737, 18.034], [-11.687, 2.417, 18.052], [-16.481, 4.076, 18.104], [-14.085, 5.826, 18.068], [-18.886, 2.332, 18.057], [-8.087, 4.909, 19.904], [-5.698, 1.56, 19.92], [-10.487, 3.252, 19.907], [-15.282, 4.922, 19.928], [-12.879, 1.592, 19.929], [-17.701, 3.234, 19.925], [-8.107, 2.423, 19.956], [-5.68, 4.071, 19.926], [-10.466, 5.736, 19.954], [-15.276, 2.423, 19.937], [-12.898, 4.085, 19.929], [-17.705, 5.732, 19.936], [-6.888, 3.244, 21.882], [-18.892, 4.911, 21.882], [-9.289, 1.576, 21.882], [-14.09, 3.244, 21.882], [-11.69, 4.911, 21.882], [-16.491, 1.576, 21.882], [-9.289, 4.077, 21.882], [-6.888, 5.745, 21.882], [-11.69, 2.41, 21.882], [-16.491, 4.077, 21.882], [-14.09, 5.745, 21.882], [-18.892, 2.41, 21.882], [-8.088, 4.911, 23.874], [-5.688, 1.576, 23.874], [-10.489, 3.244, 23.874], [-15.291, 4.911, 23.874], [-12.89, 1.576, 23.874], [-17.691, 3.244, 23.874], [-8.088, 2.41, 23.874], [-5.688, 4.077, 23.874], [-10.489, 5.745, 23.874], [-15.291, 2.41, 23.874], [-12.89, 4.077, 23.874], [-17.691, 5.745, 23.874]]}, "structure_relaxed_by_DFT": {"cell_angstrom": [[0.0, 5.002, 0.0], [-14.405, 0.0, 0.0], [0.0, 0.0, 29.374]], "elements": ["F", "F", "F", "F", "F", "F", "F", "F", "F", "Al", "Al", "Al", "Al", "Al", "Al", "F", "F", "F", "F", "F", "F", "F", "F", "F", "F", "F", "F", "F", "F", "F", "F", "F", "F", "Al", "Al", "Al", "Al", "Al", "Al", "F", "F", "F", "F", "F", "F", "F", "F", "F", "F", "F", "F", "F", "F", "F", "F", "F", "F", "Al", "Al", "Al", "Al", "Al", "Al", "F", "F", "F", "F", "F", "F", "F", "F", "F", "Al", "Al", "Al", "Al", "Al", "Al", "Co", "Co", "Co", "Co", "Co", "Co", "Al", "Al", "Al", "Al", "Al", "Al", "Co", "Co", "Co", "Co", "Co", "Co", "Al", "Al", "Al", "Al", "Al", "Al", "Co", "Co", "Co", "Co", "Co", "Co", "Al", "Al", "Al", "Al", "Al", "Al", "Co", "Co", "Co", "Co", "Co", "Co"], "positions_angstrom": [[-6.719, 2.199, 5.5], [-1.917, 2.199, 5.5], [-11.52, 2.199, 5.5], [-8.314, 0.629, 6.813], [-3.512, 0.629, 6.813], [-13.115, 0.629, 6.813], [-8.71, 3.173, 6.856], [-3.908, 3.173, 6.856], [-13.511, 3.173, 6.856], [-9.601, 4.584, 7.382], [-4.8, 4.584, 7.382], [-14.403, 4.584, 7.382], [-7.235, 2.1, 7.082], [-2.433, 2.1, 7.082], [-12.036, 2.1, 7.082], [-6.246, 3.596, 7.564], [-1.445, 3.596, 7.564], [-11.048, 3.596, 7.564], [-5.834, 0.99, 7.54], [-1.032, 0.99, 7.54], [-10.636, 0.99, 7.54], [-7.662, 2.004, 8.924], [-2.861, 2.004, 8.924], [-12.464, 2.004, 8.924], [-9.056, 4.514, 9.027], [-4.255, 4.514, 9.027], [-13.858, 4.514, 9.027], [-5.759, 2.928, 10.357], [-0.957, 2.928, 10.357], [-10.56, 2.928, 10.357], [-6.245, 0.427, 10.357], [-1.443, 0.427, 10.357], [-11.046, 0.427, 10.357], [-7.202, 1.911, 10.707], [-2.401, 1.911, 10.707], [-12.004, 1.911, 10.707], [-9.603, 4.412, 10.707], [-4.802, 4.412, 10.707], [0.0, 4.412, 10.707], [-8.158, 3.39, 11.056], [-3.356, 3.388, 11.065], [-12.962, 3.389, 11.061], [-8.644, 0.898, 11.057], [-3.843, 0.898, 11.061], [-13.452, 0.899, 11.053], [-5.26, 4.302, 12.462], [-0.453, 4.325, 12.468], [-10.059, 4.314, 12.459], [-6.705, 1.823, 12.42], [-1.908, 1.813, 12.419], [-11.545, 1.789, 12.435], [-8.189, 0.288, 13.877], [-3.397, 0.281, 13.843], [-13.016, 0.273, 13.978], [-8.656, 2.718, 13.853], [-3.872, 2.719, 13.936], [-13.473, 2.71, 13.865], [-9.627, 4.222, 14.245], [-4.841, 4.241, 14.243], [-0.045, 4.203, 14.252], [-7.206, 1.742, 14.127], [-2.41, 1.722, 14.11], [-12.008, 1.732, 14.162], [-6.294, 3.207, 14.533], [-1.522, 3.184, 14.497], [-11.106, 3.202, 14.506], [-5.827, 0.724, 14.512], [-1.053, 0.687, 14.561], [-10.622, 0.708, 14.533], [-9.137, 4.095, 15.864], [-4.34, 4.273, 15.901], [-14.05, 3.988, 15.921], [-6.876, 3.217, 17.869], [-18.898, 4.912, 17.757], [-9.278, 1.597, 17.879], [-14.057, 3.272, 17.75], [-11.676, 4.939, 17.864], [-16.481, 1.582, 17.84], [-9.278, 4.102, 17.9], [-6.872, 5.764, 17.954], [-11.712, 2.393, 17.95], [-16.481, 4.079, 18.014], [-14.066, 5.836, 17.979], [-18.873, 2.355, 17.977], [-8.076, 4.918, 19.824], [-5.685, 1.575, 19.845], [-10.484, 3.25, 19.816], [-15.268, 4.927, 19.839], [-12.871, 1.592, 19.851], [-17.691, 3.244, 19.845], [-8.09, 2.431, 19.872], [-5.673, 4.085, 19.845], [-10.464, 5.739, 19.87], [-15.273, 2.425, 19.852], [-12.885, 4.085, 19.847], [-17.69, 5.744, 19.852], [-6.879, 3.251, 21.797], [-18.882, 4.918, 21.797], [-9.28, 1.583, 21.797], [-14.081, 3.251, 21.797], [-11.68, 4.918, 21.797], [-16.482, 1.583, 21.797], [-9.28, 4.085, 21.797], [-6.879, 5.752, 21.797], [-11.68, 2.417, 21.797], [-16.482, 4.085, 21.797], [-14.081, 5.752, 21.797], [-18.882, 2.417, 21.797], [-8.079, 4.918, 23.79], [-5.678, 1.584, 23.79], [-10.48, 3.251, 23.79], [-15.281, 4.918, 23.79], [-12.881, 1.584, 23.79], [-17.682, 3.251, 23.79], [-8.079, 2.417, 23.79], [-5.678, 4.085, 23.79], [-10.48, 5.752, 23.79], [-15.281, 2.417, 23.79], [-12.881, 4.085, 23.79], [-17.682, 5.752, 23.79]]}, "run_times": ["search of a film's placings with PET-MAD (120 atoms): 96 s on 16 vCPUs (AMD EPYC).", "r²SCAN+rVV10 relaxation of a slab, 5 runs (48 to 120 atoms): 31 to 241 s each on 16 vCPUs (AMD EPYC, Intel Xeon).", "r²SCAN+rVV10 levels of a slab (120 atoms): 92 s on 16 vCPUs (Intel Xeon)."]}